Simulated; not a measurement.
{"formula": "AuI", "space_group": "P4_2/ncm", "property": "relaxed structure and ground state", "method": {"name": "r²SCAN+D4", "program": "dft", "in_general": "The crystal is relaxed with density functional theory in a plane-wave PAW code, using r²SCAN+D4, with spin. That is r²SCAN, a meta-GGA functional, with the D4 correction for dispersion forces. DFT starts from a learned potential's guess (PET-MAD or PET-OMat) where that lies near the starting structure, and from the starting structure too where the guess goes far. A few collinear magnetic orders are tried wherever a moment survives, and the relaxation keeps the starting symmetry unless such an order lowers it. All this is at 0 K, for perfectly ordered crystals, without zero-point energy, spin–orbit coupling or a Hubbard U. D4 adds an attraction between pairs of atoms, whose strength goes by their elements, their numbers of neighbours and their estimated charges, and a term for triples. For many elements the pairs' strength can change abruptly with the number of neighbours, which put steps of up to 40 meV per atom in the energies of their measured crystals as we scaled the cells. Such steps turned up with Be, Na, Mg, K, Ca, Cr, Mn, Fe, Co, Ni, Rb, Sr, Tc, Ru, Pd, In, Sn, Cs, Ba, Eu, Re, Os, Tl and Pb, though seldom with some of them. Smaller ones, of up to about 7 meV per atom, also turned up with some of the other elements, most often Mo and W.", "caveats": ["Spin–orbit coupling, which is left out, may narrow this gap. In our tests on 207 iodides, pooled over methods from PBE and r²SCAN to hybrids and G₀W₀, it took 0.2 eV off the gap in the median, and up to 0.5."]}, "values": {"volume_Å3_per_atom": 32.84, "density_g_per_cm3": 8.19, "formation_energy_eV_per_atom": -0.051, "band_gap_eV": 1.76, "least_direct_gap_eV": 2.14, "magnetic_order": "none"}, "structure": {"origin_choice": 2, "cell": {"a": 4.313, "c": 14.127}, "sites": [["Au", "4c", 0, 0, 0.5], ["I", "4e", 0.25, 0.25, 0.1513]], "relaxed_in": "r²SCAN+D4", "starting_structure": "a measured one from the Crystallography Open Database", "before_relaxation": {"space_group": "P4_2/ncm", "origin_choice": 2, "cell": {"a": 4.35, "c": 13.73}, "sites": [["Au", "4c", 0, 0, 0.5], ["I", "4e", 0.25, 0.25, 0.153]]}}, "measured": ["Measured at an unlisted temperature: a = 4.350 Å and c = 13.730 Å (Wyckoff, Crystal Structures, volume 1, 1963; COD 9008986). The relaxed volume is 1.1% larger. In the measured cell, the relaxed fractional coordinates put every atom within 0.03 Å of its measured place."], "notes_on_the_results": {"notes": ["Relaxed AuI: space group P4_2/ncm, 8 atoms in the primitive cell, 32.84 Å³ per atom, 8.19 g/cm³", "Neighbours: Au has 2 I at 2.63 Å (180° apart) and 4 Au at 3.05 Å. I has 2 Au at 2.63 Å (71° apart).", "The strongest bonds, judged by their lengths, form layers, and the shortest contact between those is I–I at 4.13 Å.", "Formation energy: −0.051 eV per atom, from fcc Au (space group Fm-3m) and solid I₂ (space group Cmce).", "Magnetism: no moments survive from a start with parallel spins.", "Band gap (r²SCAN+D4): 1.76 eV, indirect, from Γ to a point near k = (0.47, 0, 0). The least direct gap is 2.14 eV, at Γ. Spin–orbit coupling, which is left out, may narrow this gap. In our tests on 207 iodides, pooled over methods from PBE and r²SCAN to hybrids and G₀W₀, it took 0.2 eV off the gap in the median, and up to 0.5. Here k is in the reciprocal axes of the conventional cell."]}, "run_times": {"this_calculation": ["r²SCAN+D4 single point (8 atoms, 32 k-points, spin-polarised): 15 s on 4 vCPUs (AMD EPYC).", "r²SCAN+D4 relaxation, 2 runs (8 atoms): 12 s (32 k-points, 7 steps) and 20 s (144 k-points, 4 steps) on 4 vCPUs (AMD EPYC).", "r²SCAN+D4 single point with band energies, 3 runs (8 atoms, 32 k-points): from 6 s (bands at 7 k-points) to 12 s (bands at 42 k-points) on 4 vCPUs (AMD EPYC), summing to 28 s.", "Together these used 5.0 vCPU-minutes."]}}